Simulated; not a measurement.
{"formula": "LiMgMoCl6", "space_group": "P-31c", "property": "effective masses", "method": {"name": "r²SCAN+U without spin–orbit coupling or phonons, as the bare bands' conductivity masses, averaged over each edge's carriers at 300 K", "program": "The DFT code and BoltzTraP2 26.3.1"}, "notes": ["A carrier's mass is the harmonic mean over directions.", "The distance to the next band is the least at one k-point, among the states within 0.1 eV of the edge.", "The masses are averaged over magnetic domains.", "The moments are held in their order, which a real crystal may have lost at 300 K. Another order, even of nearly the same energy, can halve or double a heavy mass.", "These masses can depend strongly on the U, and with the same U two codes differed by a quarter in one of our tests. Real carriers in such a crystal may hop as small polarons, which are left out.", "The remaining notes are on the crystal's structure and ground state.", "The gap in r²SCAN+U may be too narrow, but a U on Mo or W can also open a gap in a crystal that is really a metal.", "r²SCAN+U can choose the wrong magnetic order, or give one to a crystal that really has none."], "caution": "Some of these results are doubtful; see the notes after them.", "structure": {"cell": {"a": 6.296, "c": 11.623}, "sites": [["Li", "2b", 0, 0, 0], ["Mg", "2c", "1/3", "2/3", 0.25], ["Mo", "2d", "2/3", "1/3", 0.25], ["Cl", "12i", 0.0025, 0.3479, 0.6298]], "relaxed_in": "r²SCAN+U (U = 2.7 eV on Mo)", "starting_structure": "a calculated one from the Alexandria database"}, "values": {"electron_mass_mₑ": 11, "electron_masses_by_direction_mₑ": {"in the ab plane": 12, "along c": 9.2}, "electron_density_of_states_mass_mₑ": 8.6, "effective_density_of_conduction_states_at_300_K_per_cm3": 6.4e+20, "distance_to_the_next_conduction_band_of_its_spin_eV": 0.0, "hole_mass_mₑ": 2.9, "hole_masses_by_direction_mₑ": {"in the ab plane": 3.4, "along c": 2.3}, "hole_density_of_states_mass_mₑ": 3.6, "effective_density_of_valence_states_at_300_K_per_cm3": 1.7e+20, "distance_to_the_next_valence_band_of_its_spin_eV": 0.02}, "ground_state": {"method": "r²SCAN+U", "program": "dft", "energy_above_hull_meV_per_atom": 12, "magnetic_order": "antiferromagnetic"}, "notes_on_the_results": {"notes": ["The magnetic cell is twice as large as the crystal's primitive cell. That folds the bands, so the next band can be the same one, brought from another wavevector."], "on_the_method": {"known_error": "We have no test on magnets or on bands as narrow as its electrons', whose masses depend strongly on the functional and the U, and whose real carriers often hop as small polarons."}}, "run_times": {"this_property": ["r²SCAN+U single point with band energies, 10 runs (36 atoms, 72 k-points, spin-polarised): from 76 s (bands at 26 k-points) to 6.6 min (bands at 160 k-points) on 16 vCPUs (Intel Xeon), summing to 32 min.", "BoltzTraP2, band interpolation and Boltzmann transport (36 atoms, 28 bands, 461 irreducible k-points): 16 s on 4 vCPUs (Intel Xeon).", "Together these used 8.6 vCPU-hours."]}}